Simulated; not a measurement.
{"formula": "FeF2", "space_group": "P4_2/mnm", "property": "the elastic constants, and the bulk, shear and Young's moduli", "method": {"name": "small strains, starting from the crystal as relaxed in optB86b-vdW", "program": "VASP 6.6.1", "run_in": "optB86b-vdW", "as_run": ["VASP strained the relaxed crystal, in optB86b-vdW."], "in_general": "The cell is strained slightly along each independent direction, its atoms are relaxed, and the elastic constants are read from the stresses, in the ground state's own method and magnetic order. The moduli are Hill's means for a dense polycrystal at 0 K. They say how a perfect crystal gives at first, and nothing of when it yields or breaks. Our DFT code, VASP or ABINIT gives the forces and stresses, and our own scripts fit the constants to them. Outside our DFT code they also relax the atoms, and they correct VASP's stress for its cutoff."}, "notes": ["VASP strained the relaxed crystal, in optB86b-vdW."], "caution": "Some of these results are doubtful; see the notes after them.", "structure": {"cell": {"a": 4.663, "c": 3.342}, "sites": [["Fe", "2a", 0, 0, 0], ["F", "4f", 0.3003, 0.3003, 0]], "relaxed_in": "optB86b-vdW", "starting_structure": "a measured one from the Crystallography Open Database"}, "values": {"bulk_modulus_in_GPa": 103, "shear_modulus_in_GPa": 31, "Young's_modulus_in_GPa": 85}, "notes_on_the_results": {"notes": ["Elastic constants in GPa (atoms relaxed under strains of about 1%, x along a and y in the plane of a and b): C₁₁ = 116, C₁₂ = 94.8, C₁₃ = 87.6, C₃₃ = 169, C₄₄ = 33.4, C₆₆ = 75.1.", "A polycrystal, by Hill's mean: bulk modulus 103 GPa, shear modulus 31.0 GPa, Young's modulus 84.6 GPa, Poisson's ratio 0.36. The crystal is so anisotropic that the mean is only a rough guide, since Reuss's and Voigt's bounds put the shear modulus between 25.0 and 37.0 GPa."]}, "run_times": {"this_calculation": ["The learned potential PET-OMat, finite-difference Hessian to precondition DFT's relaxation, 5 runs (6 atoms): 8 to 9 s each on 4 vCPUs (AMD EPYC), summing to 44 s.", "VASP, optB86b-vdW relaxation in a fixed cell for the elastic constants, 5 runs (6 atoms, 4,500 k-points, spin-polarised, 3 steps): 12 min to 3.4 h each on 16 vCPUs, summing to 6.6 h.", "Together these used 105 vCPU-hours."]}}